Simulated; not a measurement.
{"formula": "FrVBr3", "space_group": "P6_3/mmc", "property": "magnetic ground state among collinear orders", "method": {"name": "r²SCAN+U+rVV10 (U = 1 eV on V)", "program": "our DFT code", "known_error": "On oxides and halides with a U in our tests, it told rightly whether a magnet has a net moment or is an antiferromagnet in 158 of 184, missed measured ordered moments by 0.3 μB on average, and gave an order to 10 of 11 that really have none."}, "notes": ["The moments are spins alone, and a site's is that within a sphere whose radius is about 0.4 of its atom's shortest bond.", "The values with spin–orbit coupling rest on a further run, with no atom moved and the spins started along c. All the others leave it out.", "Nearly all the compounds of Fr from which the hull is built are copies of like elements' compounds, so a missing competing phase is likelier than usual.", "In our tests on five chlorides and bromides, the gap in r²SCAN with a U was up to 1.5 eV too narrow."], "caution": "Some of these results are doubtful; see the notes after them.", "values": {"magnetic_order": "antiferromagnetic", "kind_of_order_is_decided_in_this_method": true, "net_moment_μB_per_formula_unit": 0.0, "site_moments_μB": {"V": [2.55, -2.55]}, "with_spin_orbit": {"sizes_of_spin_moments_μB": {"V": 2.55}}, "without_it_on_the_same_k_points": {"sizes_of_spin_moments_μB": {"V": 2.55}}, "list_of_orders": [{"order": "the ground state's order (spins opposed in all of the V–V pairs at 3.23 Å and 2/3 at 7.60 Å)", "energy_meV_per_magnetic_atom": -80}, {"order": "spins opposed in all of the V–V pairs at 3.23 Å and none at 7.60 Å", "energy_meV_per_magnetic_atom": -79}, {"order": "spins opposed in half of the V–V pairs at 3.23 Å and 2/3 at 7.60 Å", "energy_meV_per_magnetic_atom": -41}, {"order": "spins opposed in half of the V–V pairs at 3.23 Å and none at 7.60 Å", "energy_meV_per_magnetic_atom": -41}, {"order": "parallel spins", "energy_meV_per_magnetic_atom": 0}]}, "structure": {"cell": {"a": 7.62, "c": 6.328}, "sites": [["Fr", "2c", "1/3", "2/3", 0.25], ["V", "2a", 0, 0, 0], ["Br", "6h", 0.8392, 0.6784, 0.25]], "relaxed_in": "r²SCAN+U+rVV10 (U = 1 eV on V)", "starting_structure": "a guess, made by putting other elements into another crystal's structure, with its cell estimated from like compounds, by learned potentials and a fit to DFT's volumes"}, "ground_state": {"method": "r²SCAN+U+rVV10", "program": "our DFT code", "energy_above_hull_meV_per_atom": 0}, "repeats": [{"of": "relaxation and ground state", "report": ["VASP relaxed FrVBr₃ again in r²SCAN+U+rVV10, from our DFT code's structure but with its own starting spins, with VASP's own PAW files. Our DFT code's values are in brackets.", "It has space group P6_3/mmc, with a = 7.634 Å (7.620 Å), c = 6.318 Å (6.328 Å), and no atom shifted by more than 0.004 Å within the cell.", "Formation energy: −1.568 eV per atom (−1.596).", "Volume: 31.88 Å³ per atom (31.82).", "Gap: 2.99 eV (3.14).", "Net moment: 0.00 μB per formula unit (0.00).", "Largest site moment: 2.54 μB (2.55).", "VASP's U acts within its atomic spheres, on other orbitals than our DFT code's, so the codes differ more than they would without a U. VASP's fitted energy for V was matched to our DFT code's results, so the formation energies agree partly by construction.", "Magnetism: antiferromagnetic, with no net moment. Spins are opposed in all of the V–V pairs at 3.16 Å. The spins form alternating (001) layers, 3.2 Å apart. The moments within atomic spheres, whose radii are about 0.4 of each atom's shortest bond and so grow with it, are V ±2.54 μB.", "This is the lowest state found from seven collinear starts. On the structure relaxed from parallel spins, rougher runs with fewer k-points give the states these energies in meV per V, by the share of V–V pairs that are opposed: all at 3.22 Å and 2/3 at 7.61 Å, −86; this order (all at 3.22 Å and none at 7.61 Å), −86; half at 3.22 Å and 2/3 at 7.61 Å, −45; half at 3.22 Å and none at 7.61 Å, −45; parallel, 0. With each relaxed and with the full k-points, this state lies 95 meV per V below parallel spins. The order that is lowest in the list has no final run to set against this one, so the pattern of the opposed spins is in doubt. The list leaves out further states, from 0.0 up."], "run_times": {"this_calculation": ["VASP, r²SCAN+U+rVV10 single point, 7 runs: from 2.5 min (10 atoms, 36 k-points, spin-polarised, light settings) to 7.9 min (10 atoms, 4×4×4 k-mesh, spin-polarised, light settings) on 4 vCPUs, summing to 33 min.", "VASP, r²SCAN+U+rVV10 single point, 4 runs (spin-polarised): from 92 s (10 atoms, 80 k-points) to 16 min (20 atoms, 32 k-points, light settings) on 16 vCPUs, summing to 32 min.", "The learned potential PET-OMat, finite-difference Hessian to precondition DFT's relaxation, 2 runs (10 atoms): 7 to 13 s each on 4 vCPUs.", "VASP, r²SCAN+U+rVV10 relaxation, 2 runs (10 atoms, 3×3×3 k-mesh, spin-polarised, 4 steps): 3.6 to 6.6 min each on 16 vCPUs.", "VASP, r²SCAN+U+rVV10 single point with band energies (10 atoms, 80 k-points, bands at 120 k-points, spin-polarised): 8.9 min on 16 vCPUs (AMD EPYC).", "Together these used 16 vCPU-hours."]}}], "notes_on_the_results": {"notes": ["By their coarse meshes of k-points, the list's energies can be several meV off.", "Spins are opposed in all of the V–V pairs at 3.16 Å. The spins form alternating (102) layers, 2.9 Å apart.", "This is the lowest state found from seven collinear starts. The list's distances and energies, per V, are from rougher runs with fewer k-points, on the structure relaxed from parallel spins. With the two compared states relaxed and with the full k-points, this state lies 87 meV per V below parallel spins. The list leaves out further states, from −0.4 up."]}}